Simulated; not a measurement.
{"formula": "LaAgOS", "space_group": "P4/nmm", "property": "elastic stiffness", "method": {"name": "r²SCAN, from the stresses under strains of about 1% with the atoms relaxed, at 0 K", "program": "dft", "known_error": "In our tests of r²SCAN on semiconductors and insulators without moments, the bulk modulus was typically 6% from the measured one (167 crystals), and the shear modulus 4%, mostly too high (57)."}, "notes": ["The constants are the independent ones, in Voigt's notation, with x along a and y in the plane of a and b.", "The first three moduli are a polycrystal's, as Hill's means of Reuss's and Voigt's bounds, and they give the sound speeds and the Debye temperature. The hydrostatic bulk modulus is a single crystal's, in the limit of zero pressure. The minimum conductivity is Cahill's estimate of what vibrations alone would carry in the same solid fully disordered, at high temperature, and isn't the crystal's.", "An elastically stable crystal can still have unstable vibrations.", "The remaining notes are on the crystal's structure and ground state.", "r²SCAN puts Cu's and Ag's filled d levels too high, so such a compound's gap is typically 0.6 to 1.1 eV too narrow, and can close."], "values": {"bulk_modulus_GPa": 79.5, "shear_modulus_GPa": 38.0, "young_modulus_GPa": 98.3, "poisson_ratio": 0.29, "elastically_stable": true, "elastic_constants_GPa": {"C11": 158, "C12": 54.8, "C13": 53.7, "C33": 96.2, "C44": 31.9, "C66": 49.2}, "density_g_per_cm3": 6.5, "hydrostatic_bulk_modulus_GPa": 77.2, "bulk_modulus_bounds_GPa": [77.2, 81.8], "shear_modulus_bounds_GPa": [36.8, 39.3], "universal_anisotropy_index": 0.4, "bulk_over_shear_modulus": 2.09, "young_moduli_along_x_y_z_GPa": [123, 123, 69.1], "linear_compressibilities_along_x_y_z_per_TPa": [2.89, 2.89, 7.17], "longitudinal_sound_speed_km_per_s": 4.47, "transverse_sound_speed_km_per_s": 2.42, "mean_sound_speed_km_per_s": 2.7, "debye_temperature_K": 302, "minimum_lattice_thermal_conductivity_W_per_m_K": 0.73}, "measured": ["Measured: density 6.3 g/cm³ (directly measured, not from X-ray cell, measured density)."], "structure": {"origin_choice": 2, "cell": {"a": 4.069, "c": 9.099}, "sites": [["Ag", "2a", 0.75, 0.25, 0], ["La", "2c", 0.25, 0.25, 0.3646], ["O", "2b", 0.75, 0.25, 0.5], ["S", "2c", 0.25, 0.25, 0.8081]], "relaxed_in": "r²SCAN", "starting_structure": "a measured one from the Crystallography Open Database"}, "ground_state": {"method": "r²SCAN", "program": "dft", "energy_above_hull_meV_per_atom": 0, "magnetic_order": "none"}, "run_times": {"this_property": ["r²SCAN relaxation in a fixed cell for the elastic constants, 2 runs (8 atoms, 128 k-points): 19 s (6 steps) and 20 s (5 steps) on 16 vCPUs (AMD EPYC).", "r²SCAN relaxation in a fixed cell for the elastic constants, 3 runs (8 atoms, 128 k-points): from 19 s (3 steps) to 40 s (5 steps) on 4 vCPUs (AMD EPYC), summing to 91 s.", "Together these used 16 vCPU-minutes."]}}